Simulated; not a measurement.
{"formula": "Th2Ga", "space_group": "I4/mcm", "property": "plasma frequency and Fermi velocity", "method": {"name": "r²SCAN", "program": "The DFT code and BoltzTraP2 26.3.1", "known_error": "In our tests on 28 metals, its plasma frequencies missed the measured ones by 13% in the median and were mostly too high, most of all in the magnets Fe and FeSn, at 1.7 and 2.6 times the measured."}, "notes": ["BoltzTraP2 interpolated the bands from 780 irreducible k-points. The sums over the Fermi surface are at 300 K, without spin–orbit coupling. The plasma frequency is Drude's, unscreened. All electrons are taken to have one mean free path λ, which isn't calculated. Correlations that make electrons heavier are left out."], "structure": {"cell": {"a": 7.546, "c": 5.848}, "sites": [["Th", "8h", 0.1585, 0.6585, 0], ["Ga", "4a", 0, 0, 0.25]], "relaxed_in": "r²SCAN", "starting_structure": "a measured one from the Crystallography Open Database"}, "values": {"plasma_frequency_eV": 3.98, "rms_fermi_velocity_1e5_m_per_s": 4.48, "resistivity_times_mean_free_path_1e-16_ohm_m2": 14.8, "lowest_plasma_frequency_eV": 3.75, "highest_plasma_frequency_eV": 4.41, "resistivity_times_mean_free_path_along_best_axis_1e-16_ohm_m2": 12.3, "resistivity_times_mean_free_path_along_worst_axis_1e-16_ohm_m2": 16.4}, "ground_state": {"method": "r²SCAN", "program": "dft", "energy_above_hull_meV_per_atom": 0, "magnetic_order": "none"}, "notes_on_the_results": {"notes": ["The plasma frequency is 3.75 eV in the ab plane and 4.41 along c, with a root mean square of 3.98. On their own k-mesh, these sums have 0.84 states per eV and atom at the Fermi level.", "The resistivity times λ is 16.4 × 10⁻¹⁶ Ω m² in the ab plane and 12.3 along c, with a harmonic mean of 14.8."]}, "run_times": {"this_property": ["r²SCAN single point with band energies, 2 runs (6 atoms, 256 k-points): 23 s (bands at 126 k-points) and 31 s (bands at 59 k-points) on 4 vCPUs.", "r²SCAN single point with band energies, 5 runs (6 atoms, 256 k-points): from 12 s (bands at 349 k-points) to 18 s (bands at 780 k-points) on 16 vCPUs (AMD EPYC), summing to 68 s.", "BoltzTraP2, band interpolation and Boltzmann transport, 4 runs (6 atoms): from 5 s (9 bands, 349 irreducible k-points) to 11 s (9 bands, 780 irreducible k-points) on 4 vCPUs, summing to 29 s.", "Together these used 24 vCPU-minutes."]}}